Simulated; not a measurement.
{"formula": "Tm4Ir7Ge6", "space_group": "Im-3m", "property": "Mössbauer parameters", "of": {"nucleus": "193Ir"}, "method": {"name": "r²SCAN", "program": "our DFT code", "known_error": "These runs use's own PAW data, which differ from the ground state's."}, "notes": ["Spin–orbit coupling is left out, which can move the gradients at and beside Ir. In our tests it moved some heavy elements' by next to nothing, and Bi's in Bi₂Se₃ by over half.", "The remaining notes are on the crystal's structure and ground state.", "Tm is calculated as trivalent, with its 4f electrons held in the core, so their moment and levels are left out. Its PAW file is pslibrary's, regenerated with an added f projector that was set by agreement with VASP.", "The ground state's values with spin–orbit coupling are our DFT code's without it, plus the changes that VASP finds in r²SCAN, since our DFT code can't add it with our PAW files that hold 4f electrons in the core."], "values": {"sites": {"Ir1": {"isomer_shift_mm_per_s": -0.86, "quadrupole_splitting_mm_per_s": 0}, "Ir2": {"isomer_shift_mm_per_s": -0.1, "quadrupole_splitting_mm_per_s": 0.67, "Vzz_1e21_V_per_m2": 4.34, "asymmetry": 0, "Vzz_axis": "along ⟨100⟩"}}, "mean_isomer_shift_mm_per_s": -0.21}, "structure": {"cell": {"a": 8.289}, "sites": [["Tm", "8c", 0.25, 0.25, 0.25], ["Ir", "2a", 0, 0, 0], ["Ir", "12d", 0.25, 0, 0.5], ["Ge", "12e", 0.3174, 0, 0]], "relaxed_in": "r²SCAN", "starting_structure": "a calculated one from the Materials Project"}, "ground_state": {"method": "r²SCAN", "program": "our DFT code", "energy_above_hull_meV_per_atom": 0, "magnetic_order_without_4f_moments": "none"}, "notes_on_the_results": {"notes": ["The parameters are for atoms at rest. Velocities are for the γ ray of 73 keV. The splitting has the sign of eQVzz, for the ground level's tabulated quadrupole moment Q of +751 mb (Stone, IAEA, INDC(NDS)-0833, 2021). A site's number counts its element's sites in the structure's order.", "By Löwdin's projections in our DFT code, Ir1's d orbitals hold 8.01 electrons; Ir2's d orbitals hold 8.05 electrons, and dxy + dx²−y² − (dxz + dyz)/2 − dz² is +0.17, with z along the axis of Vzz. These counts move charge from anions to cations, so they compare only between sites with like neighbours, and to about 0.03 electron. A positive imbalance makes Vzz more positive, but uneven p orbitals, which aren't counted, often outweigh it.", "The isomer shift is against Ir metal, from the density at the nucleus by a straight line that is fitted to the measured shifts of 7 sites. So few sites make the known error itself unsure, and five of them are complex ions, which we calculated in salts of our own choice. Any hyperfine field from the 4f moments of Tm is left out."]}, "run_times": {"this_property": ["Our DFT code, r²SCAN single point with electric field gradients (17 atoms, 9×9×9 k-mesh): 2.0 min on 4 vCPUs (Intel Xeon).", "Our DFT code, r²SCAN single point with electric field gradients on a coarser k-mesh as a check (17 atoms, 7×7×7 k-mesh): 22 s on 4 vCPUs (Intel Xeon).", "Our DFT code, r²SCAN single point (17 atoms, 7×7×7 k-mesh): 23 s on 4 vCPUs (AMD EPYC).", "Together these used 11 vCPU-minutes."]}}